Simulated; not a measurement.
{"formula": "Rh4In3Ga", "space_group": "P4/mmm", "property": "surface energy and work function", "of": {"face": "(1 0 4)", "termination": "Rh4In3Ga, with Rh4In3Ga at 2.26 Å beneath it as cut"}, "method": {"name": "r²SCAN on a slab", "program": "dft", "known_error": "In our r²SCAN tests, work functions were 0.2 eV too low on average and up to 0.7 (37 faces of 16 crystals), and five elements' mean surface energies within 21% of measurement; compounds' are untested."}, "notes": ["The surface stress is rough: in our test on one face of a metal, it went from 0.8 to 1.9 N/m with the mesh and the thickness.", "The cut breaks 21.6 Rh–In (2.76 to 2.80 Å), 9.0 Rh–Rh (2.90 to 3.07 Å), 7.2 Rh–Ga (2.61 Å) and 5.4 In–In (3.07 Å) bonds per nm², for the two new faces together.", "The slab is bare and stoichiometric. A learned potential (PET-OMat) chose its cut and starting positions, from which r²SCAN relaxed it. A reconstruction may have been missed, and no other thickness was tried."], "structure": {"cell": {"a": 3.071, "c": 13.34}, "sites": [["Rh", "2g", 0, 0, 0.1311], ["Rh", "2g", 0, 0, 0.3913], ["In", "1c", 0.5, 0.5, 0], ["In", "2h", 0.5, 0.5, 0.2584], ["Ga", "1d", 0.5, 0.5, 0.5]], "relaxed_in": "r²SCAN", "starting_structure": "a calculated one from the Alexandria database", "slab": {"atoms": 40, "thickness_A": 11.3, "surface_cell": {"a": 3.07, "b": 18.13, "gamma": 90.0}}}, "values": {"surface_energy_J_per_m2": 1.26, "work_function_eV": 4.73, "tensile_surface_stress_averaged_over_directions_N_per_m": 3.3, "outer_atoms_move_out_from_slab_middle_A": {"Rh": {"least": -0.29, "greatest": -0.04}, "In": {"least": 0.16, "greatest": 0.28}, "Ga": -0.11}}, "ground_state": {"method": "r²SCAN", "program": "dft", "energy_above_hull_meV_per_atom": 6, "magnetic_order": "none"}, "run_times": {"this_property": ["The learned potential PET-OMat, first guess at the structure, which DFT may not use (8 atoms): 12 s on 4 vCPUs (AMD EPYC).", "The learned potential PET-OMat, screening and relaxations of candidate slabs, 3 runs (at most 112 atoms): from 19 s (1 face) to 2.6 min (15 faces) on 16 vCPUs (AMD EPYC), summing to 3.5 min.", "r²SCAN relaxation in a fixed cell, 4 runs (cell with vacuum): from 11 s (16 atoms, 81 k-points, 4 steps) to 45 s (40 atoms, 24 k-points, 4 steps) on 16 vCPUs (AMD EPYC), summing to 1.7 min.", "r²SCAN single point, 4 runs: from 15 s (16 atoms, 845 k-points) to 58 s (40 atoms, 54 k-points, cell with vacuum) on 16 vCPUs (AMD EPYC), summing to 2.5 min.", "r²SCAN single point, 3 runs: from 44 s to 54 s (both of those: 16 atoms, 169 k-points, cell with vacuum) on 4 vCPUs (AMD EPYC), summing to 2.4 min.", "Together these used 2.2 vCPU-hours.", "These runs were for 4 cuts of its faces together."]}}